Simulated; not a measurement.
{"formula": "Sc7InS5", "space_group": "Cmcm", "property": "band gap", "method": {"name": "HSE06, without phonons or spin–orbit coupling", "program": "dft", "known_error": "In our tests HSE06 closed several narrow gaps, of up to 0.3 eV, and an optical one of 0.75 eV. A zero can also be false where the real crystal has a lower symmetry."}, "notes": ["The calculation keeps the crystal's symmetry, so it could miss a gap that needs orbitals or charges to order, or atoms to pair."], "structure": {"cell": {"a": 3.684, "b": 12.287, "c": 22.036}, "sites": [["Sc", "4c", 0, 0.4935, 0.25], ["Sc", "8f", 0, 0.092, 0.6105], ["Sc", "8f", 0, 0.1755, 0.1722], ["Sc", "8f", 0, 0.3617, 0.5351], ["In", "4c", 0, 0.8062, 0.25], ["S", "4a", 0, 0, 0], ["S", "8f", 0, 0.2742, 0.0711], ["S", "8f", 0, 0.4547, 0.639]], "relaxed_in": "r²SCAN", "starting_structure": "a guess, made by putting other elements into another crystal's structure, and relaxing or resizing it with learned potentials"}, "values": {"band_gap_eV": 0.0, "band_gap_with_spin_orbit_eV": null}, "ground_state": {"method": "r²SCAN", "program": "dft", "energy_above_hull_meV_per_atom": 6, "band_gap_eV": 0.0, "magnetic_order": "none"}, "notes_on_the_results": {"notes": ["HSE06 with spin–orbit coupling wasn't run, since so plain a metal would have no gap with it either."]}, "run_times": {"this_property": ["HSE06 single point with band energies (26 atoms, 54 k-points, bands at 10 k-points): 14 min on 32 vCPUs (AMD EPYC)."]}}